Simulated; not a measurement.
{"material": "Im-3m Ra(110) on R-3m As(0001)", "family": "joints between two conductors", "design": {"substrate": "As", "film": "Ra", "fit": 1}, "method": "One abrupt interface between two stoichiometric slabs in vacuum, at 0 K, with the film strained to the substrate. Indices are on the axes of each space group's standard setting. Each crystal was relaxed beforehand in r²SCAN+rVV10 in VASP. The learned potential PET-MAD ranked its faces and endings, and with D3 chose the arrangement, and but for magnetic metals and some other magnets set the film's thinning and inner displacements and each slab's far face, which DFT holds as they are. r²SCAN+rVV10 in our DFT code (PAW, 480 eV, dipole correction) relaxed up to 6 Å on each side of the interface, and the same atoms of each slab alone, for up to three pairs of endings. The values are those of the pair with the highest work of separation less the cost of its two cuts, which is the potential's less what the bare slabs gain in DFT.", "check_against_measurements": {"summary": "The works were compared with published values for 30 pairs. The 6 pairs of solid elements, whose values rest on estimated surface energies, were 0.27 J/m² off (root mean square), but the 24 of a metal on a carbide, nitride or boride, mostly measured as liquid drops and then raised by 28% (the median by which the solid metals' calculated surface energies exceed their liquids' measured surface tensions), were 1.3 J/m² too high on average, and their differences hardly beat predicting none (1.15 against 1.26 J/m²). The work functions of 41 faces, nearly all of elements, were 0.31 eV off, and 0.11 eV too low on average. Works between other compounds, and the distance, are unchecked. About a fifth of the library was added after this comparison: most of its magnets, ordered alloys and semimetals, every crystal of over 24 atoms, and those with Pr, Nd or a noble gas.", "properties": {"work of separation": {"bar": "missed, with an error in a change of 1.18 J/m², against a bar of 0.45 and 1.44 for predicting no change", "least_change_taken_as_resolved": "1.45 J/m²"}, "contact potential": {"bar": "missed, with an error in a change of 0.41 eV, against a bar of 0.30 and 0.82 for predicting no change", "least_change_taken_as_resolved": "0.45 eV"}}}, "warnings": ["Nothing tests how far the two crystals would react in time, or whether this interface could be grown. Other faces, endings or oxygen contents can give very different values."], "caution": "Some of these results are doubtful; see the notes after them.", "substrate": {"formula": "As", "space_group": "R-3m", "lattice_lengths_A": [3.765, 3.765, 10.711], "face": "(0001)", "cells_in_the_ending": 1, "outer_planes_before_relaxing": "As, As at 1.3 Å", "bare_work_function_eV": 4.42}, "film": {"formula": "Ra", "space_group": "Im-3m", "lattice_lengths_A": [5.197, 5.197, 5.197], "face": "(110)", "cells_in_the_ending": 1, "outer_planes_before_relaxing": "Ra, Ra at 3.7 Å", "note": "The lattice lengths are the unstrained crystal's, and the bare levels the strained film's.", "bare_work_function_eV": 2.35}, "fit": "5 cells of Ra(110) on 8 of As(0001), with [1-10] along [1-210], in 98.2 Å² and 84 atoms; the film is strained by +2.5% and +0.4% in the plane and +0.5% along its normal", "values": {"work_of_separation_J_per_m2": 0.95, "shortest_distance_across_A": 3.25, "contact_potential_eV": -2.06}, "standard_errors": {}, "definitions": {"work_of_separation_J_per_m2": "The energy to part the interface into two relaxed slabs, with the film still strained.", "shortest_distance_across_A": "The shortest distance between an atom of the substrate and one of the film.", "contact_potential_eV": "The film's work function less the substrate's, on the bare faces that join."}, "search": ["the learned potential PET-MAD, with D3's dispersion, relaxed 32 placings, and has a work of separation of 0.87 J/m² for this one", "As ends, before relaxing and in one cell of its face, in As, As at 1.3 Å"], "other_endings": [], "bonding": "shortest distance across 3.25 Å (Ra–As, the film's atom first); contacts within 1.17 times their covalent radii and 0.7 Å of both atoms' shortest: Ra–As 15.3 per nm² at 3.25–3.87 Å", "structure": {"cell_A": [[-7.531, 0.0, 0.0], [3.765, -13.044, 0.0], [0.0, 0.0, 40.32]], "symbols": "As As As As As As As As As As As As As As As As As As As As As As As As As As As As As As As As As As As As As As As As As As As As As As As As As As As As As As As As As As As As As As As As Ra Ra Ra Ra Ra Ra Ra Ra Ra Ra Ra Ra Ra Ra Ra Ra Ra Ra Ra Ra", "substrate_atoms": 64, "positions_from_the_learned_potential_A": [[1.89, -9.78, 7.16], [0.0, -8.69, 8.46], [-1.88, -7.61, 10.76], [1.88, -9.78, 12.04], [-0.0, -8.7, 14.33], [-1.87, -7.61, 15.62], [1.82, -9.77, 17.77], [-0.21, -8.6, 18.86], [0.0, -6.52, 7.16], [-1.88, -5.43, 8.46], [-3.76, -4.35, 10.76], [-0.0, -6.52, 12.04], [-1.88, -5.43, 14.33], [-3.77, -4.35, 15.64], [-0.0, -6.49, 17.57], [-1.76, -5.31, 18.95], [-1.88, -3.26, 7.16], [-3.76, -2.17, 8.46], [-5.65, -1.09, 10.76], [-1.88, -3.26, 12.04], [-3.77, -2.17, 14.33], [-5.64, -1.1, 15.64], [-1.91, -3.22, 17.61], [-3.87, -2.28, 18.91], [-1.88, -9.78, 7.16], [-3.76, -8.69, 8.46], [1.88, -7.61, 10.76], [-1.88, -9.78, 12.04], [-3.77, -8.7, 14.33], [1.89, -7.61, 15.62], [-1.91, -9.8, 17.55], [-3.8, -8.81, 19.05], [-3.76, -6.52, 7.16], [-5.64, -5.43, 8.46], [0.0, -4.35, 10.76], [-3.77, -6.52, 12.04], [-5.65, -5.43, 14.33], [-0.02, -4.34, 15.61], [-3.71, -6.55, 17.78], [-5.61, -5.65, 19.05], [-5.64, -3.26, 7.16], [0.0, -2.17, 8.46], [-1.88, -1.09, 10.76], [-5.65, -3.26, 12.04], [-0.0, -2.17, 14.33], [-1.86, -1.08, 15.61], [-5.74, -3.32, 17.74], [-0.08, -2.08, 19.03], [-3.76, -13.04, 7.16], [1.89, -11.95, 8.46], [0.0, -10.87, 10.76], [3.77, -13.04, 12.04], [1.88, -11.96, 14.33], [-0.03, -10.87, 15.63], [-3.71, -12.99, 17.75], [1.93, -11.94, 19.09], [0.0, -13.04, 7.16], [-1.88, -11.95, 8.46], [-3.76, -10.87, 10.76], [-0.0, -13.04, 12.04], [-1.88, -11.96, 14.33], [-3.79, -10.87, 15.61], [-3.69, -0.04, 17.68], [-1.68, -11.91, 18.92], [1.65, -6.67, 33.16], [1.62, -9.28, 29.25], [1.2, -6.67, 25.43], [1.06, -9.34, 21.78], [-2.11, -4.06, 33.16], [-2.14, -6.67, 29.25], [-2.57, -4.05, 25.41], [-2.8, -6.89, 21.76], [-5.88, -1.45, 33.16], [-5.91, -4.07, 29.25], [-6.35, -1.43, 25.5], [1.0, -3.89, 21.78], [1.65, -11.88, 33.16], [-2.14, -1.46, 29.25], [1.13, -11.86, 25.57], [-2.79, -1.16, 21.83], [-2.11, -9.27, 33.16], [-2.14, -11.89, 29.25], [-2.58, -9.26, 25.55], [-2.93, -11.8, 21.95]], "relaxed_positions_A": [[1.89, -9.78, 7.16], [0.0, -8.69, 8.46], [-1.88, -7.61, 10.76], [1.88, -9.78, 12.04], [0.0, -8.7, 14.33], [-1.88, -7.59, 15.6], [1.94, -9.91, 18.55], [-0.08, -8.52, 19.37], [0.0, -6.52, 7.16], [-1.88, -5.43, 8.46], [-3.76, -4.35, 10.76], [0.0, -6.52, 12.04], [-1.88, -5.43, 14.33], [-3.77, -4.32, 15.63], [0.02, -6.49, 17.86], [-1.87, -5.31, 19.04], [-1.88, -3.26, 7.16], [-3.76, -2.17, 8.46], [-5.65, -1.09, 10.76], [-1.88, -3.26, 12.04], [-3.77, -2.17, 14.33], [-5.63, -1.05, 15.66], [-1.88, -3.13, 17.87], [-3.83, -2.07, 19.06], [-1.88, -9.78, 7.16], [-3.76, -8.69, 8.46], [1.88, -7.61, 10.76], [-1.88, -9.78, 12.04], [-3.77, -8.7, 14.33], [1.88, -7.61, 15.62], [-1.82, -9.76, 18.03], [-3.65, -8.49, 19.33], [-3.76, -6.52, 7.16], [-5.64, -5.43, 8.46], [0.0, -4.35, 10.76], [-3.77, -6.52, 12.04], [-5.65, -5.43, 14.33], [-0.0, -4.34, 15.6], [-3.73, -6.5, 17.82], [-5.6, -5.39, 19.11], [-5.64, -3.26, 7.16], [0.0, -2.17, 8.46], [-1.88, -1.09, 10.76], [-5.65, -3.26, 12.04], [0.0, -2.17, 14.33], [-1.88, -1.08, 15.6], [-5.7, -3.23, 17.84], [-0.01, -2.14, 19.3], [-3.76, -13.04, 7.16], [1.89, -11.95, 8.46], [0.0, -10.87, 10.76], [3.77, -13.04, 12.04], [1.88, -11.96, 14.33], [-0.01, -10.87, 15.62], [-3.97, -12.78, 18.52], [2.61, -11.44, 20.41], [0.0, -13.04, 7.16], [-1.88, -11.95, 8.46], [-3.76, -10.87, 10.76], [0.0, -13.04, 12.04], [-1.88, -11.96, 14.33], [-3.77, -10.85, 15.62], [-3.58, 0.08, 17.85], [-1.61, -11.99, 19.16], [1.4, -6.35, 33.49], [1.37, -8.97, 29.58], [1.42, -6.3, 25.88], [1.81, -8.83, 22.18], [-2.36, -3.74, 33.49], [-2.39, -6.36, 29.58], [-2.35, -3.74, 25.81], [-1.98, -6.59, 22.14], [-6.13, -1.14, 33.49], [-6.16, -3.75, 29.58], [-6.1, -1.16, 25.9], [1.74, -3.62, 22.01], [1.4, -11.57, 33.49], [-2.39, -1.14, 29.58], [1.42, -11.62, 25.89], [-2.11, -1.19, 21.82], [-2.36, -8.96, 33.49], [-2.39, -11.58, 29.58], [-2.34, -8.95, 26.0], [-2.09, -11.46, 22.35]], "largest_force_eV_per_A": 0.048}, "notes_on_the_results": {"warnings": ["As has few states at its Fermi level, which its faces, strain or doping can therefore move, and it's calculated without spin–orbit coupling.", "The joined cell has rearranged, moving an atom of As in As by 1.5 Å, and another search could end elsewhere."]}, "run_times": ["structure search with the learned potential PET-MAD and D3 (84 atoms): 103 s on 16 vCPUs (AMD EPYC).", "r²SCAN+rVV10 relaxation of a slab in our DFT code, 3 runs (20 to 84 atoms): 70 to 3,713 s each on 16 vCPUs (AMD EPYC, Intel Xeon).", "r²SCAN+rVV10 single point of a slab in our DFT code (84 atoms): 2,527 s on 60 vCPUs (AMD EPYC).", "r²SCAN+rVV10 relaxation of a slab in our DFT code (64 atoms): 65 s on 16 vCPUs (Intel Xeon).", "r²SCAN+rVV10 single point of a slab in our DFT code (64 atoms): 334 s on 16 vCPUs (Intel Xeon).", "r²SCAN+rVV10 single point of a slab in our DFT code (20 atoms): 356 s on 16 vCPUs (AMD EPYC)."]}